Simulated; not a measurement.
{"material": "amorphous Si₅₁Ca₄₉ oxide", "nominal_atomic_percent": {"Ca": 19.52, "O": 60.16, "Si": 20.32}, "how_its_cells_were_made": "The learned potential PET-MAD-S 1.6 cooled 6 melts of about 98 atoms (starting temperature 3700 to 4000 K) at 82 to 87 K/ps, with its pressure corrected to DFT's, to 45% of their starting temperature, and then to 300 K in a few ps. VASP, in r²SCAN+rVV10 without spin, then relaxed each glass's atoms and volume at 0 K. Springs kept the hot anions from pairing. So fast a quench leaves more disorder than a real glass has, and the composition may really crystallise or unmix.", "cell": "Number 6 of 6. One cell's values scatter about the glass's.", "atoms_in_the_cell": {"Ca": 19, "O": 59, "Si": 20}, "structure": {"method": "A learned potential's quench, last relaxed in r²SCAN+rVV10 by our DFT code.", "cubic_cell_side_angstrom": 11.099, "positions_angstrom": {"Ca": [[0.08, 0.59, 8.35], [4.43, 5.47, 3.15], [10.09, 7.01, 6.98], [7.46, 3.17, 10.31], [10.18, 1.68, 4.77], [7.65, 5.29, 4.57], [3.91, 2.58, 8.49], [2.65, 6.04, 10.79], [7.5, 1.34, 7.07], [5.17, 0.36, 4.34], [1.23, 10.33, 4.62], [0.16, 4.84, 3.76], [6.77, 8.53, 6.79], [8.47, 10.93, 2.72], [7.25, 7.01, 10.09], [10.37, 5.73, 10.36], [1.38, 4.52, 7.93], [4.63, 9.21, 9.5], [2.56, 1.87, 2.52]], "O": [[4.32, 8.37, 2.74], [7.76, 6.33, 6.71], [9.12, 4.97, 2.94], [10.16, 4.75, 7.88], [9.69, 3.62, 0.68], [5.85, 8.27, 0.09], [1.29, 1.6, 4.59], [8.37, 0.22, 5.39], [8.28, 5.69, 0.46], [1.1, 4.35, 10.33], [2.55, 3.05, 6.59], [10.11, 10.1, 4.03], [0.45, 9.34, 9.39], [9.39, 10.5, 9.92], [2.8, 7.99, 9.61], [2.88, 0.38, 6.15], [5.46, 7.14, 8.51], [5.81, 9.27, 4.83], [0.66, 6.74, 8.67], [3.79, 2.17, 4.37], [4.68, 10.32, 1.06], [2.58, 8.35, 4.94], [5.53, 4.89, 7.17], [0.38, 1.84, 0.18], [1.63, 2.22, 8.99], [7.24, 10.58, 0.3], [9.98, 3.9, 5.36], [6.19, 6.84, 3.74], [10.72, 9.23, 0.8], [4.21, 9.34, 6.96], [6.97, 9.72, 8.85], [0.74, 3.28, 2.3], [7.6, 1.18, 9.32], [0.77, 6.88, 0.7], [10.81, 10.76, 6.37], [6.08, 3.96, 3.74], [7.31, 3.46, 1.52], [9.39, 7.83, 9.92], [6.77, 1.36, 3.14], [2.89, 2.64, 0.22], [0.39, 6.74, 5.2], [9.8, 2.11, 7.29], [4.14, 4.91, 0.94], [7.84, 3.72, 6.81], [6.75, 9.24, 2.43], [3.48, 5.11, 8.77], [8.94, 8.81, 6.24], [2.28, 5.99, 3.56], [2.31, 9.05, 1.1], [3.86, 0.19, 8.7], [9.85, 1.53, 2.39], [7.46, 5.0, 9.06], [0.87, 8.24, 3.05], [4.87, 2.57, 1.79], [3.63, 6.74, 6.69], [5.25, 3.12, 10.26], [5.41, 0.66, 6.61], [3.04, 10.74, 3.07], [1.74, 8.66, 7.29]], "Si": [[2.62, 1.94, 5.45], [1.44, 8.13, 8.82], [5.8, 8.36, 3.53], [9.52, 10.15, 5.55], [1.46, 2.79, 10.48], [4.36, 3.4, 0.46], [9.55, 3.65, 6.9], [8.57, 4.55, 1.52], [0.86, 8.3, 1.4], [6.28, 2.81, 2.66], [3.08, 8.24, 6.49], [10.21, 9.14, 10.33], [4.51, 5.99, 7.9], [1.54, 7.25, 4.2], [4.1, 11.01, 7.16], [6.14, 9.55, 0.94], [7.14, 5.07, 7.51], [10.69, 2.53, 1.46], [3.51, 9.62, 2.02], [7.74, 10.76, 9.8]]}}, "density": {"method": "The volume that VASP's r²SCAN+rVV10 gave after the learned potential's quench.", "known_error": "It was 4% from the measured density (root mean square) in 45 oxide glasses and dense films.", "g_per_cm3": 2.75}, "thermal_conductivity": {"method": "Calculated by the harmonic theory of Allen and Feldman, in r²SCAN+rVV10 without spin, by our plane-wave PAW DFT code. That relaxed the cell's atoms again at its volume, to 0.003 eV/Å, and found its force constants by perturbation theory, at 500 eV and Γ. They were interpolated to 4×4×4 wavevectors, with the long-ranged forces of the Born charges. A mode's diffusivity sums its couplings to the others by the heat flux, and we gave that sum's delta function a Gaussian's standard deviation of 1.2 meV, which is four spacings of the lower half of the modes. The modes have Bose–Einstein statistics, and the structure is frozen at every temperature. Anharmonicity, the long free paths of sound waves, any electrons' heat and a film's interfaces are left out.", "known_error": "It usually reads low, and it failed its check on films. For about 55 bulk oxide glasses at room temperature, it gave a median 0.8 of the measured value, and 0.65 to 1.1 for eight in ten. About a quarter of those were measured as diffusivities, which we multiplied by our own heat capacities. For 19 oxide and nitride films the median was 0.8 too, but that range was 0.5 to 1.6, and it predicted the changes between one laboratory's films no better than assuming none. In–Zn and In–Ga–Zn oxides read 0.45 to 0.75, and no oxide of Hf or Zr could be checked. Other temperatures are nearly unchecked, and the cold values can be much lower still, as Si₃N₄'s was at 100 K.", "at_300_k_w_per_m_k": 0.817, "along_x_y_and_z_at_300_k_w_per_m_k": [0.909, 0.708, 0.835], "by_temperature_w_per_m_k": {"100 K": 0.46, "150 K": 0.613, "200 K": 0.708, "250 K": 0.772, "300 K": 0.817, "400 K": 0.878, "500 K": 0.915, "600 K": 0.938}}, "dielectric_response": {"method": "Perturbation theory in r²SCAN+rVV10 by our DFT code, on a shifted 2×2×2 mesh, with the ions' part from the harmonic modes at Γ. One soft mode can dominate that part in a cell.", "known_error": "These weren't themselves checked against measurements. In 356 oxide cells both constants were a median 2% above those of a method in VASP, whose static constant erred by about 25% against measured oxides. That one was 1.6 to 1.8 times too high for five of nine films with much La or Zr, and only 0.4 to 0.6 of the four highest measured constants, those of Nb₂O₅, SrTa₂O₆, LaLuO₃ and a bismuth borate.", "electronic_dielectric_constant": 2.63, "static_dielectric_constant": 8.38, "mean_born_charges_e": {"Ca": 2.34, "O": -1.77, "Si": 3.0}}, "run_times": ["r²SCAN+rVV10 relaxation, perturbation theory with a field and Allen–Feldman sums in our DFT code (98 atoms): 447 s on 16 vCPUs (AMD EPYC)."]}